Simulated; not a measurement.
{"formula": "Hf2PdAg3", "space_group": "P4mm", "property": "Bader charges", "method": {"name": "r²SCAN, with Bader's analysis of the density", "program": "our DFT code", "known_error": "In our tests on over 100 crystals, our DFT code's and VASP's mean charges of an element differed by 0.01 e in the median, and by about 0.3 e at most, in perchlorates, where our DFT code's match a calculation with all the electrons."}, "notes": ["Sites are numbered by element in the order of the structure's list, and are given only where an element's atoms differ by 0.05 e or more.", "A Bader charge is not an oxidation state: in a salt it's usually smaller, and in an alloy it also counts how the atoms share the space.", "Our own script averages the atoms' charges, and gives any maximum of the density on a bond between two like atoms of a non-metal or metalloid to those atoms.", "Electrons between the atoms, as in an electride, count as an atom's unless the density has a maximum there.", "The values leave out spin–orbit coupling.", "The remaining notes are on the crystal's structure and ground state.", "r²SCAN can give a metal moments that are too large, or that the real one lacks, and can choose the wrong order."], "caution": "The crystal's structure or ground state is in some doubt; see the notes after the results.", "values": {"mean_charges_e": {"Hf": 1.65, "Pd": -1.07, "Ag": -0.74}, "charges_of_unlike_sites_e": {"Hf1": 1.57, "Hf2": 1.73, "Ag1": -0.7, "Ag2": -0.76, "Ag3": -0.76}, "mean_basin_volumes_Å3": {"Hf": 14.3, "Pd": 20.1, "Ag": 19.7}}, "structure": {"cell": {"a": 3.496, "c": 8.822}, "sites": [["Hf", "1a", 0, 0, 0], ["Hf", "1b", 0.5, 0.5, 0.4841], ["Pd", "1a", 0, 0, 0.3344], ["Ag", "1a", 0, 0, 0.6636], ["Ag", "1b", 0.5, 0.5, 0.1655], ["Ag", "1b", 0.5, 0.5, 0.824]], "relaxed_in": "r²SCAN", "starting_structure": "a calculated one from the Open Quantum Materials Database"}, "ground_state": {"method": "r²SCAN", "program": "our DFT code", "energy_above_hull_meV_per_atom": 40, "magnetic_order": "antiferromagnetic", "kind_of_order_is_decided_in_this_method": false}, "notes_on_the_results": {"notes": ["The remaining notes are on the crystal's structure and ground state.", "The magnetic order is undecided, since the lowest states are too close to rank with confidence."]}, "run_times": {"this_property": ["Our DFT code, r²SCAN single point with Bader charges (12 atoms, 392 k-points, spin-polarised): 97 s on 16 vCPUs (AMD EPYC)."]}}